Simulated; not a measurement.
{"formula": "RhSn2", "space_group": "I4/mcm", "property": "Raman spectrum", "method": {"name": "harmonic modes at Γ, from force constants by perturbation theory in r²SCAN", "program": "The DFT code, with our own scripts for the modes and their symmetries", "known_error": "In our tests on 8 metals, half of 23 measured Raman lines were met within 2.1%, but three were 13 to 15% off."}, "notes": ["The lines' areas aren't calculated.", "The k-points can move a metal's low modes far: in our tests a denser mesh raised one by half in one metal, and made a large imaginary one real in another.", "The values leave out spin–orbit coupling.", "The remaining notes are on the crystal's structure and ground state.", "A real form can lie above another if it is made at high pressure or temperature. DFT can also misrank two forms, as r²SCAN puts rutile above anatase, and hcp Co above bcc."], "caution": "Some of these results are doubtful; see the notes after them.", "structure": {"cell": {"a": 6.435, "c": 5.71}, "sites": [["Rh", "4a", 0, 0, 0.25], ["Sn", "8h", 0.1623, 0.6623, 0]], "relaxed_in": "r²SCAN", "starting_structure": "a measured one from the Crystallography Open Database"}, "values": {"lines_allowed_by_symmetry": 5, "strongest_line_cm-1": null, "strongest_line_percent_of_area": null, "strongest_line_efficiency_1e-9_per_cm_per_sr": null, "total_efficiency_1e-9_per_cm_per_sr": null, "lines": [{"frequency_cm-1": 88, "symmetry": "Eg", "kinetic_energy_and_motion": "Rh 71%, Sn 29%"}, {"frequency_cm-1": 113, "symmetry": "B1g", "kinetic_energy_and_motion": "Sn 100%"}, {"frequency_cm-1": 138, "symmetry": "Eg", "kinetic_energy_and_motion": "Sn 71%, Rh 29%"}, {"frequency_cm-1": 146, "symmetry": "A1g", "kinetic_energy_and_motion": "Sn 100%"}, {"frequency_cm-1": 170, "symmetry": "B2g", "kinetic_energy_and_motion": "Sn 100%"}], "optical_modes_by_where_symmetry_allows_them": {"Raman": "A1g + B1g + B2g + 2Eg", "infrared": "A2u + 2Eu", "neither Raman nor infrared": "2A2g + B1u"}}, "ground_state": {"method": "r²SCAN", "program": "dft", "energy_above_hull_meV_per_atom": 51, "magnetic_order": "none"}, "notes_on_the_results": {"notes": ["In r²SCAN the crystal has no gap, so any laser would be in resonance.", "A separate calculation of its harmonic spectrum, by frozen waves, found no imaginary mode at its own wavevectors.", "The remaining notes are on the crystal's structure and ground state.", "The crystal lies 51 meV per atom above another structure of this formula, one built by analogy with a form of IrSn₂, in space group Fm-3m."]}, "run_times": {"this_property": ["r²SCAN DFPT Γ-point phonons with their ground state (6 atoms, 9×9×9 k-mesh): 4.1 min on 16 vCPUs (Intel Xeon)."]}}